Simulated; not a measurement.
{"formula": "Ba3NiSb2O9", "space_group": "P6_3/mmc", "property": "lattice thermal conductivity", "of": {"temperature_K": 600}, "method": {"name": "the phonons' Boltzmann equation with three-phonon, four-phonon and isotope scattering but none by spins, and wave-like tunnelling between branches, on forces from r²SCAN+U", "program": "The DFT code, phono3py 4.13 and FourPhonon 1.3, with our own scripts for the force constants", "known_error": "In our test of r²SCAN near 300 K on 7 crystals with such strongly damped phonons, it was typically a factor of 1.4 from the measured value, and mostly too low. None of those was a metal or a magnet, or held hydrogen."}, "notes": ["The crystal is taken as perfectly ordered, and any mixing of its elements on one kind of site, as in a solid solution, would usually lower the conductivity, and greatly if their masses differ widely.", "The conductivity is a mean over directions, for the perfect lattice as it is at 0 K, whether or not that survives to this temperature.", "The force constants were fitted to the forces in 22 randomly displaced supercells, with Born charges found by perturbation theory with PBEsol+U, on the crystal as relaxed in that, with a U of 6.2 eV on Ni.", "The strongest bonds set the cubic forces' share, which says little of a loosely held atom.", "The carriers' medians are weighted by the heat that each mode carries, and that of the free path needn't be the product of the other two. These medians follow whichever modes still carry the heat, so more scattering can raise them.", "Branches are counted from the lowest at each wavevector.", "The phonons' mesh has 147 wavevectors, and a listed mode's share of the heat is that of all its equivalent wavevectors together. The modes nearest Γ also stand for the longer waves that the mesh misses, so their shares, and those of the lowest frequencies, depend on the mesh. The four-phonon rates are sampled at random, so the lifetime and share of a mode that is scattered mostly that way can be far off.", "Tunnelling between branches is in the conductivity, and is left out of the shares of the heat and of the medians.", "The grains' walls are taken to scatter every phonon. The values by axis within one grain have the bulk crystal's tunnelling.", "An element's sites are numbered in the order in which the structure lists them.", "The heat capacity and the diffusivity too are the vibrations' alone.", "Wavevectors q are in the reciprocal axes of the conventional cell.", "The values leave out spin–orbit coupling.", "The remaining notes are on the crystal's structure and ground state.", "In our tests on oxides of divalent Mn or Ni, the gap in r²SCAN with a U was mostly too narrow, by up to 1.8 eV.", "r²SCAN+U can choose the wrong magnetic order, or give one to a crystal that really has none."], "caution": "Some of these results are doubtful; see the notes after them.", "values": {"conductivity_W_per_m_K": 1.4, "conductivity_by_axis_W_per_m_K": {"a": 1.4, "b": 1.4, "c": 1.4}, "isotopically_pure_conductivity_W_per_m_K": 1.4, "conductivity_in_100_nm_grains_W_per_m_K": 1.3, "conductivity_by_axis_within_one_100_nm_grain_W_per_m_K": {"a": 1.3, "b": 1.3, "c": 1.3}, "frequency_below_which_heat_is_carried_in_100_nm_grains_cm-1": {"50%": 68, "90%": 353}, "percent_of_heat_by_the_lowest_three_branches_in_100_nm_grains": 41, "lattice_thermal_diffusivity_mm2_per_s": 0.5, "isochoric_heat_capacity_MJ_per_m3_K": 2.73, "heat_carriers": {"median_free_path_nm": 4.4, "median_speed_km_per_s": 2.6, "median_lifetime_ps": 1.6, "percent_of_heat_capacity_that_carries_half_the_heat": 1.1}, "frequency_below_which_heat_is_carried_cm-1": {"50%": 61, "90%": 339}, "percent_of_heat_by_frequency_cm-1": {"0 to 50": 29, "50 to 100": 39, "100 to 150": 10, "150 to 200": 4, "200 to 250": 3, "250 to 300": 2, "300 to 350": 3, "350 to 400": 2, "400 to 450": 3, "over 450": 5}, "percent_of_heat_by_branch": {"1": 12, "2": 18, "3": 12, "4": 4, "5": 8, "6": 2, "7 to 90": 43}, "modes_that_carry_the_most_heat": [{"branch": 3, "at": "q = (1/7, 0, 0)", "equivalent_wavevectors": 6, "frequency_cm-1": 51, "speed_km_per_s": 5.2, "lifetime_ps": 4.0, "percent_of_heat": 9.4}, {"branch": 5, "at": "q = (0, 0, 1/3)", "equivalent_wavevectors": 2, "frequency_cm-1": 45, "speed_km_per_s": 5.5, "lifetime_ps": 9.8, "percent_of_heat": 7.8}, {"branch": 2, "at": "q = (1/7, 0, 1/3)", "equivalent_wavevectors": 12, "frequency_cm-1": 39, "speed_km_per_s": 3.0, "lifetime_ps": 5.9, "percent_of_heat": 7.7}, {"branch": 2, "at": "q = (1/7, 0, 0)", "equivalent_wavevectors": 6, "frequency_cm-1": 28, "speed_km_per_s": 2.9, "lifetime_ps": 5.0, "percent_of_heat": 3.6}, {"branch": 1, "at": "q = (1/7, 0, 1/3)", "equivalent_wavevectors": 12, "frequency_cm-1": 34, "speed_km_per_s": 2.7, "lifetime_ps": 2.7, "percent_of_heat": 2.9}, {"branch": 1, "at": "q = (1/7, 0, 0)", "equivalent_wavevectors": 6, "frequency_cm-1": 23, "speed_km_per_s": 2.5, "lifetime_ps": 4.7, "percent_of_heat": 2.5}, {"branch": 11, "at": "q = (1/7, 1/7, 1/3)", "equivalent_wavevectors": 12, "frequency_cm-1": 88, "speed_km_per_s": 3.6, "lifetime_ps": 1.6, "percent_of_heat": 2.5}, {"branch": 6, "at": "q = (1/7, 0, 1/3)", "equivalent_wavevectors": 12, "frequency_cm-1": 61, "speed_km_per_s": 4.6, "lifetime_ps": 0.62, "percent_of_heat": 1.9}], "heat_capacity_weighted_anharmonic_linewidth_percent_of_frequency": 7.1, "that_linewidth_without_four_phonon_scattering_percent": 4.6, "cubic_forces_at_classical_thermal_displacements_percent_of_harmonic": 22, "four_phonon_percent_of_heat_carrying_phonons_scattering": 28, "tunnelling_percent_of_conductivity": 37}, "structure": {"cell": {"a": 5.85, "c": 14.449}, "sites": [["Ba", "2b", 0, 0, 0.25], ["Ba", "4f", "1/3", "2/3", 0.0876], ["Ni", "2a", 0, 0, 0], ["Sb", "4f", "1/3", "2/3", 0.6513], ["O", "6h", 0.5183, 0.0366, 0.25], ["O", "12k", 0.1689, 0.3378, 0.5838]], "relaxed_in": "r²SCAN+U (U = 2.4 eV on Ni)", "starting_structure": "a calculated one from the Materials Project"}, "ground_state": {"method": "r²SCAN+U", "program": "dft", "energy_above_hull_meV_per_atom": 0, "magnetic_order": "antiferromagnetic"}, "notes_on_the_results": {"notes": ["The forces are those of the antiferromagnetic state that was calculated, at 0 K. Its spins then have less symmetry than the crystal, so the fit averages the force constants over their domains, and misses the harmonic forces by 0.6%. Heat that the spins carry is left out, and so is their scattering of phonons. That scattering would lower the lattice's part, above all where the spins are disordered. In our test at 300 K, MnF₂, MnO and MnTe, and NiO and Fe₂O₃ with a U, came out at 0.7 to 1.4 times their measured conductivities, but Cr₂O₃ at 3.4 times.", "The conductivity would be 32% higher without four-phonon scattering, and unchanged in the relaxation-time approximation.", "Our own correction for the longest sound waves, which phono3py's mesh samples poorly, gives 10% of the conductivity.", "Tunnelling isn't calculated again for the mean values without four-phonon scattering, with one isotope of each element and in grains, but is held at 0.51 W/(m K).", "By the fitted force constants, the lowest optical mode at Γ is 46 cm⁻¹, with 60% of its kinetic energy on O (56% on O2), 21% on Sb and 19% on Ba (19% on Ba2); and the lowest mode of the waves that double the cell, at A, is 30 cm⁻¹, moving the atoms mostly perpendicular to c, with 49% of its kinetic energy on Ba (35% on Ba2 and 14% on Ba1), 26% on Sb and 18% on O (13% on O2). Under 40 cm⁻¹ the fit can be off by tens of cm⁻¹, and can hide a weak instability.", "At 600 K its phonons are strongly damped. Heat then also shifts their frequencies, which is left out, and can change the value by a third or more.", "A separate calculation of its harmonic spectrum, by frozen waves, found no imaginary mode at its own wavevectors.", "The remaining notes are on the crystal's structure and ground state.", "A non-collinear magnetic order, of which none was calculated, is likely to be lower."]}, "run_times": {"this_property": ["Drawing of randomly displaced supercells: 5 s on 4 vCPUs (AMD EPYC).", "r²SCAN+U single point, 26 runs (spin-polarised): from 38 s (180 atoms, 1 k-point) to 7.7 min (300 atoms, 2 k-points) on 16 vCPUs, summing to 57 min.", "PBEsol+U single point, 2 runs (60 atoms, spin-polarised): 19 s (12 k-points) and 31 s (48 k-points) on 16 vCPUs (AMD EPYC).", "PBEsol+U relaxation (60 atoms, 12 k-points, spin-polarised, 6 steps): 34 s on 16 vCPUs (AMD EPYC).", "PBEsol+U single point with band energies, 2 runs (60 atoms, 48 k-points, spin-polarised): 59 s (bands at 14 k-points) and 80 s (bands at 39 k-points) on 16 vCPUs (AMD EPYC).", "PBEsol+U DFPT permittivity and Born charges with their ground state (60 atoms, 24 k-points, 128-point k-mesh for the field's response in a reduced basis, spin-polarised): 22 min on 32 vCPUs (AMD EPYC).", "phono3py and FourPhonon, phonon Boltzmann transport with three-phonon scattering and randomly sampled four-phonon processes, after a fit of force constants to given forces (30 atoms, 147 three-phonon q-points): 2.4 min on 16 vCPUs (Intel Xeon).", "Together these used 28 vCPU-hours."]}}